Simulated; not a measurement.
{"series": "Capture at the levels of Mo_Hf in monoclinic HfO₂", "what_changes": "the charge", "about": "These values are gathered from the members' own records, and the series may have further members that aren't given here. A pair of members is compared in the methods that have both. The methods disagree on it if two put it in opposite orders, each by more than any stated margin, and it's otherwise too close to tell if one is within that margin. Signs are counted likewise. A percentage is null where the mean size is within the margin. Agreement between methods doesn't show that they're right.", "quantities": [{"quantity": "the level above the valence band, in eV", "methods_and_checks": ["DFT, in supercells of 120 to 224 sites, with the screened hybrid HSE06, r²SCAN with 1/ε∞ of exact exchange (DD-r²SCAN), the middle-range hybrid HISS and plain r²SCAN. Each has its own band edges and its own curves, along the line between the two charges' minima. A small v is a vacancy. HSE06's levels passed their lab check, missing 55 measured ones, mostly in Si, Ge and GaN, by 0.13 eV on average (10% of the gap), while HISS's and r²SCAN's failed it. HSE06's differences within a host missed by 0.14 eV, nearly their own mean size, its only three in oxides were about 0.4 eV too shallow, and no gate oxide or silicon nitride was checked."], "members": [{"member": "(+2/+1)", "HSE06": 1.93, "DD-r²SCAN": 2.23, "HISS": 2.13, "r²SCAN": 1.43}, {"member": "(+1/0)", "HSE06": 2.61, "DD-r²SCAN": 2.87, "HISS": 2.87, "r²SCAN": 2.02}, {"member": "(0/-1)", "HSE06": 3.98, "DD-r²SCAN": 4.27, "HISS": 4.4, "r²SCAN": 3.3}, {"member": "(-2/-3)", "note": "-2 is never the stable charge. -3 is never the stable charge. Its own record has further notes. It's outside the gap in HISS and r²SCAN.", "HSE06": 5.63, "DD-r²SCAN": 6.27, "HISS": 6.63, "r²SCAN": 4.79}, {"member": "(-3/-4)", "note": "-3 is never the stable charge. Its own record has further notes. It's outside the gap in r²SCAN.", "HSE06": 5.59, "DD-r²SCAN": 6.2, "HISS": 6.46, "r²SCAN": 4.74}], "agreement": {"margin": 0.03, "all methods": {"on_each_member's_sign": {"agree": 5, "disagree": 0}, "on_each_pair's_order": {"agree": 10, "disagree": 0}}, "DD-r²SCAN against HSE06": {"on_each_member's_sign": {"agree": 5, "disagree": 0}, "on_each_pair's_order": {"agree": 10, "disagree": 0}, "mean_difference": 0.42, "mean_absolute_difference_as_percent_of_the_mean_size": 10.6, "mean_absolute_difference_in_changes_between_members_as_percent_of_their_mean_size": 10.4}, "HISS against HSE06": {"on_each_member's_sign": {"agree": 5, "disagree": 0}, "on_each_pair's_order": {"agree": 10, "disagree": 0}, "mean_difference": 0.55, "mean_absolute_difference_as_percent_of_the_mean_size": 13.9, "mean_absolute_difference_in_changes_between_members_as_percent_of_their_mean_size": 21.3}, "r²SCAN against HSE06": {"on_each_member's_sign": {"agree": 5, "disagree": 0}, "on_each_pair's_order": {"agree": 10, "disagree": 0}, "mean_difference": -0.692, "mean_absolute_difference_as_percent_of_the_mean_size": 17.5, "mean_absolute_difference_in_changes_between_members_as_percent_of_their_mean_size": 9.2}}}, {"quantity": "the mean of the two charges' relaxation energies, in eV", "methods_and_checks": ["DFT, in supercells of 120 to 224 sites, with the screened hybrid HSE06, r²SCAN with 1/ε∞ of exact exchange (DD-r²SCAN), the middle-range hybrid HISS and plain r²SCAN. Each has its own band edges and its own curves, along the line between the two charges' minima. A small v is a vacancy. These missed their lab check: 20 in HSE06, mostly in GaN, were too large by 0.17 eV on average (53% of their mean), as an offset and not a factor, though changes within a host were good to 28%."], "members": [{"member": "(+2/+1)", "HSE06": 0.93, "DD-r²SCAN": 0.97, "HISS": 1.02}, {"member": "(+1/0)", "HSE06": 1.01, "DD-r²SCAN": 1.05, "HISS": 1.1, "r²SCAN": 0.92}, {"member": "(0/-1)", "HSE06": 1.37, "DD-r²SCAN": 1.41, "HISS": 1.46, "r²SCAN": 1.26}, {"member": "(-2/-3)", "note": "-2 is never the stable charge. -3 is never the stable charge. Its own record has further notes. HSE06's, DD-r²SCAN's and HISS's rest on an extended curve.", "HSE06": 1.29, "DD-r²SCAN": 1.47}, {"member": "(-3/-4)", "note": "-3 is never the stable charge. Its own record has further notes.", "HSE06": 0.91, "HISS": 1.03, "r²SCAN": 0.81}]}, {"quantity": "the classical barrier to capturing an electron, in eV, where the level is in the gap and the curves give one under 2.5", "methods_and_checks": ["DFT, in supercells of 120 to 224 sites, with the screened hybrid HSE06, r²SCAN with 1/ε∞ of exact exchange (DD-r²SCAN), the middle-range hybrid HISS and plain r²SCAN. Each has its own band edges and its own curves, along the line between the two charges' minima. A small v is a vacancy. These missed their lab check: half of 16 in HSE06 were 0.12 to 2.3 eV where the measured activation energy is under 0.09, so a high one doesn't show that the real capture is slow."], "members": [{"member": "(+2/+1)", "note": "r²SCAN's rests on an extended curve."}, {"member": "(+1/0)"}, {"member": "(0/-1)", "note": "HSE06's rests on an extended curve.", "HSE06": 0.02, "HISS": 0.07, "r²SCAN": 0.0}, {"member": "(-2/-3)", "note": "-2 is never the stable charge. -3 is never the stable charge. Its own record has further notes. HSE06's and DD-r²SCAN's rest on an extended curve."}, {"member": "(-3/-4)", "note": "-3 is never the stable charge. Its own record has further notes."}]}, {"quantity": "the classical barrier to capturing a hole, in eV, where the level is in the gap and the curves give one under 2.5", "methods_and_checks": ["DFT, in supercells of 120 to 224 sites, with the screened hybrid HSE06, r²SCAN with 1/ε∞ of exact exchange (DD-r²SCAN), the middle-range hybrid HISS and plain r²SCAN. Each has its own band edges and its own curves, along the line between the two charges' minima. A small v is a vacancy. These missed their lab check: half of 16 in HSE06 were 0.12 to 2.3 eV where the measured activation energy is under 0.09, so a high one doesn't show that the real capture is slow."], "members": [{"member": "(+2/+1)"}, {"member": "(+1/0)", "note": "HSE06's, DD-r²SCAN's, HISS's and r²SCAN's rest on an extended curve."}, {"member": "(0/-1)", "note": "HSE06's, DD-r²SCAN's, HISS's and r²SCAN's rest on an extended curve."}, {"member": "(-2/-3)", "note": "-2 is never the stable charge. -3 is never the stable charge. Its own record has further notes. HSE06's is over 2.5."}, {"member": "(-3/-4)", "note": "-3 is never the stable charge. Its own record has further notes. HSE06's is over 2.5."}]}]}